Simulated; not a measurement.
{"formula": "Sr3Sc2IrO9", "space_group": "P-3m1", "property": "electric field gradients and quadrupole couplings", "method": {"name": "r²SCAN", "program": "dft", "known_error": "These runs use the DFT code's usual PAW data, as the ground state did."}, "notes": ["The gradients are for atoms at rest. Vzz is the tensor's principal value of largest size. A coupling is the size of eQVzz/h, for the isotope's tabulated quadrupole moment Q (Stone, IAEA, INDC(NDS)-0833, 2021). A site's number counts its element's sites in the structure's order.", "Spin–orbit coupling is left out, which can move the gradients at and beside Ir. In our tests it moved some heavy elements' by next to nothing, and Bi's in Bi₂Se₃ by over half.", "The gradients are those of the magnetic state, whose order, uneven filling of the orbitals or slight distortion can give a site a gradient or an asymmetry that the structure's symmetry forbids. Where it makes a site's atoms differ, the largest is given. An NQR line leaves out the hyperfine field of that order, which would split it.", "The gradient at Ir depends on how its open d shell is filled, which spin–orbit coupling, left out here, can change. In our tests on four salts of Fe with nearly degenerate d orbitals, the splittings were mostly 1.6 to 3 times too large.", "The remaining notes are on the crystal's structure and ground state.", "With spin–orbit coupling a gap in r²SCAN is usually too narrow, so it needn't be nearer the real one than the gap without.", "The magnetic orders were compared without spin–orbit coupling, which is strong on Ir, and can change which is lowest.", "r²SCAN can choose the wrong magnetic order, or give one to a crystal that really has none."], "caution": "The crystal's structure or ground state is in some doubt; see the notes after the results.", "values": {"sites": {"Sr1": {"Vzz_1e21_V_per_m2": 2.95, "asymmetry": 0.0, "isotope": "87Sr", "quadrupole_coupling_size_MHz": 21.7, "highest_NQR_line_MHz": 3.62}, "Sr2": {"Vzz_1e21_V_per_m2": -1.61, "asymmetry": 0.08, "isotope": "87Sr", "quadrupole_coupling_size_MHz": 11.9, "highest_NQR_line_MHz": 1.98}, "Sc": {"Vzz_1e21_V_per_m2": 0.15, "asymmetry": 0.03, "isotope": "45Sc", "quadrupole_coupling_size_MHz": 0.8, "highest_NQR_line_MHz": 0.171}, "Ir": {"Vzz_1e21_V_per_m2": 0.79, "asymmetry": 0.76, "Vzz_axis": "at 48° to its shortest bond (to O)", "isotope": "191Ir", "quadrupole_coupling_size_MHz": 15.6, "highest_NQR_line_MHz": 8.54}, "O1": {"Vzz_1e21_V_per_m2": -2.03, "asymmetry": 0.14, "isotope": "17O", "quadrupole_coupling_size_MHz": 1.26, "highest_NQR_line_MHz": 0.376}, "O2": {"Vzz_1e21_V_per_m2": 6.81, "asymmetry": 0.03, "isotope": "17O", "quadrupole_coupling_size_MHz": 4.21, "highest_NQR_line_MHz": 1.26}}}, "structure": {"cell": {"a": 5.705, "c": 6.979}, "sites": [["Sr", "1a", 0, 0, 0], ["Sr", "2d", "1/3", "2/3", 0.3161], ["Sc", "2d", "1/3", "2/3", 0.8386], ["Ir", "1b", 0, 0, 0.5], ["O", "3e", 0.5, 0, 0], ["O", "6i", 0.1591, 0.8409, 0.6572]], "relaxed_in": "r²SCAN", "starting_structure": "a guess, made by putting other elements into another crystal's structure, and relaxing or resizing it with learned potentials"}, "ground_state": {"method": "r²SCAN", "program": "dft", "energy_above_hull_meV_per_atom": 0, "magnetic_order": "antiferromagnetic"}, "notes_on_the_results": {"notes": ["By Löwdin's projections in the DFT code, Ir's d orbitals hold 6.52 electrons, and dxy + dx²−y² − (dxz + dyz)/2 − dz² is −0.01, with z along the axis of Vzz. These counts move charge from anions to cations, so they compare only between sites with like neighbours, and to about 0.03 electron. A positive imbalance makes Vzz more positive, but uneven p orbitals, which aren't counted, often outweigh it.", "The gradient at Ir is less sure than the known error says.", "The remaining notes are on the crystal's structure and ground state.", "Without a U, the gap in r²SCAN of a compound with moments on an open d shell can be several times too narrow."]}, "run_times": {"this_property": ["r²SCAN single point with electric field gradients (30 atoms, 96 k-points, spin-polarised): 48 s on 16 vCPUs (Intel Xeon).", "r²SCAN single point (30 atoms, 96 k-points, spin-polarised): 59 s on 16 vCPUs (AMD EPYC).", "Together these used 29 vCPU-minutes."]}}